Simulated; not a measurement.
{"material": "amorphous SiO₂/largely crystalline HfO₂ with an oxide layer of 75% B and 25% Zr", "family": "dipole layers between amorphous silica and largely crystalline hafnia", "design": {"dopant": "B", "codopant": "Zr", "share": 25}, "added_cations_1e14_per_cm2": {"B": 5.44, "Zr": 1.81}, "method": "Learned potentials made this structure. NEP89 quenched the two films, and PET-MAD relaxed them, and then, with every mass set to 25 u, melted the middle of the stack at 5000 K, held it at 3200 K for 4.5 ps, cooled it to 1400 K in 9 ps and then to 100 K, and relaxed it. r²SCAN at 500 eV (PAW, Γ point, dipole correction) then relaxed it for up to 12 steps, towards 0.12 eV/Å. Atoms tagged 0 stayed where the potentials put them, and those tagged 2 moved as one body. The undoped stacks' and crystalline oxides' values were calculated beforehand in the DFT code, with the same PAW files. A threshold shift is the vacuum step of a blank, which is the same stack with a layer of HfO₂, less this stack's.", "check_against_measurements": "This method missed its check: for six elements, differences between mean shifts were 0.32 V off, where 0.25 was allowed and predicting no change gives 0.44. That supports a large change's direction, and not its size. The other quantities are unchecked. No measured shift was compared for B. No measured shift was compared for Zr.", "limits": "There is no silicon channel, gate metal or fixed charge, and the layer was put at the interface by hand. The potentials have no explicit long-range electrostatics. PET-MAD's energies favour large dipoles more than r²SCAN's do, so it probably exaggerates differences between layers. The slab's free faces can set its gap. The melt's height is fixed by an assumed volume for each oxide, which the added thickness mostly repeats.", "note": "This is one small glass. Its step scatters from glass to glass by 0.6 to 1.2 V, depending on the layer, so only the mean of many is a prediction. A state's shares are as the DFT code divides it among the atoms, and another division would give other shares.", "zero_of_the_shifts": "The blank only adds HfO₂ to HfO₂, which should shift nothing, yet its vacuum step lies 0.26 ± 0.05 V from that of the stack with no layer, for an unknown cause. So the zero of these shifts is unsure by about that much, and those from the blank were mostly more negative than the measured ones. This layer's mean shift is negative from the blank and positive from the stack with no layer, so the calculation doesn't show which way it moves a threshold.", "threshold_shift_of_all_cells_V": {"mean": -0.006, "standard_error": 0.083, "cells": 126, "mean_from_the_stack_with_no_layer": 0.252}, "r2SCAN": {"vacuum_step_hafnia_less_silica_eV": -2.184, "slab_gap_eV": 3.976, "highest_filled_state_shares": {"Si": 0.03, "O": 0.97, "Hf": 0.0, "B": 0.0, "Zr": 0.0}, "lowest_empty_state_shares": {"Si": 0.0, "O": 0.37, "Hf": 0.37, "B": 0.01, "Zr": 0.26}, "threshold_shift_V": 0.209, "largest_force_left_eV_per_angstrom": 0.074, "dopants": {"B": {"effective_coordination_number": 3.23, "oxygen_bond_angstrom": 1.404, "share_of_its_oxygens_on_Si": 0.11, "share_of_its_oxygens_on_Hf": 0.79}, "Zr": {"effective_coordination_number": 4.94, "oxygen_bond_angstrom": 2.058, "share_of_its_oxygens_on_Si": 0.27, "share_of_its_oxygens_on_Hf": 0.64}}, "Si_O_Si_bridges": 43, "oxygens_on_one_Si": 10, "O_O_bonds": 0}, "structure_from_the_learned_potentials": {"cell_angstrom": [10.5, 10.5, 29.0], "elements": "Si Si O O O Si O Si Si O O Si O O Si O O O O O O Si O O Si Si Si Si O O O Si O O O O Si O Si O O O O O Si O O O Si O O Si O Si O O Si O O O Si O Si O O O O O Si O Si O O O O Hf O Hf O Hf O O Hf O Hf Hf O O Hf O O O Hf O Hf O Hf O O O Hf O Hf O Hf Hf O Hf O O O O O O O O O O O O Hf O O O O Hf Hf O O Hf O O O Hf Hf Hf O Hf O O Hf O O O O O B O O O O O B O B O B O O Zr B B O O Zr", "tags": "011011000100011110110110101111011001110111111100100100111010000011000100212111112222122221121212211111221112212111212121221212121222212221112211111111111111111111111", "positions_angstrom": [[5.265, 9.789, 6.308], [7.54, 5.782, 9.4], [9.442, 6.996, 14.657], [4.364, 3.748, 6.713], [8.574, 5.054, 10.446], [2.671, 3.372, 13.837], [2.082, 4.79, 7.364], [4.171, 7.804, 8.322], [0.012, 1.104, 7.035], [2.778, 9.303, 11.882], [4.382, 6.175, 8.041], [0.307, 8.926, 6.044], [2.952, 1.602, 7.518], [4.631, 6.922, 14.57], [9.139, 9.238, 11.085], [9.534, 1.513, 13.062], [5.736, 2.516, 13.374], [5.263, 8.869, 7.686], [10.215, 2.854, 10.963], [9.748, 0.198, 10.84], [6.665, 4.502, 8.834], [3.697, 8.024, 11.523], [1.825, 2.93, 9.243], [0.81, 10.486, 6.147], [3.16, 6.445, 14.038], [8.231, 9.89, 6.281], [8.712, 8.103, 13.72], [6.717, 7.899, 11.596], [3.408, 3.335, 12.359], [9.679, 8.63, 12.503], [0.596, 0.721, 8.533], [6.024, 2.448, 14.924], [1.595, 2.025, 16.676], [3.448, 6.298, 5.672], [4.139, 8.991, 5.382], [7.506, 9.256, 11.158], [2.812, 0.35, 11.456], [8.085, 2.639, 9.545], [2.056, 1.378, 8.851], [3.065, 6.829, 12.442], [9.467, 8.255, 9.838], [2.068, 7.069, 15.072], [6.72, 6.851, 10.328], [5.136, 5.251, 17.436], [9.33, 3.71, 9.929], [4.238, 0.98, 11.889], [1.498, 8.148, 5.253], [10.365, 4.466, 8.84], [10.377, 1.414, 11.705], [6.758, 9.815, 5.622], [2.825, 8.132, 7.463], [6.482, 3.069, 9.532], [8.307, 6.558, 8.133], [2.994, 7.885, 5.856], [3.813, 7.877, 9.903], [2.842, 0.419, 9.839], [4.771, 2.499, 12.102], [8.932, 0.849, 6.672], [8.292, 9.346, 14.681], [9.318, 9.075, 5.354], [3.603, 5.219, 6.933], [0.397, 2.699, 6.925], [4.455, 2.186, 7.32], [5.073, 0.924, 6.483], [5.787, 3.089, 10.99], [7.45, 7.384, 12.956], [5.297, 2.321, 8.719], [10.45, 8.149, 7.462], [1.056, 3.74, 8.033], [5.215, 8.268, 11.996], [9.045, 8.014, 8.292], [8.076, 9.159, 7.714], [2.199, 5.699, 23.688], [7.003, 6.986, 17.358], [9.195, 5.699, 23.684], [7.571, 0.267, 15.868], [6.306, 9.04, 16.636], [3.917, 5.536, 19.287], [9.173, 6.872, 20.08], [7.432, 0.117, 19.598], [9.188, 2.889, 23.744], [2.194, 0.448, 23.694], [0.446, 1.74, 23.322], [0.45, 0.487, 21.738], [0.098, 0.91, 19.705], [9.201, 9.578, 22.224], [9.2, 0.45, 23.695], [0.445, 3.213, 21.935], [3.947, 6.988, 23.32], [1.071, 3.223, 13.9], [5.187, 7.153, 19.716], [5.696, 8.138, 23.747], [7.53, 3.378, 19.409], [5.692, 0.448, 23.68], [1.302, 6.406, 16.771], [7.455, 0.481, 21.738], [2.198, 4.326, 22.216], [10.484, 2.44, 18.218], [5.884, 4.62, 20.041], [7.887, 0.446, 17.735], [3.39, 1.078, 16.408], [5.441, 9.839, 20.123], [9.192, 4.324, 22.218], [7.433, 5.735, 21.738], [1.874, 3.266, 18.393], [3.797, 8.646, 19.332], [3.749, 7.661, 17.553], [5.69, 4.328, 22.22], [2.199, 2.891, 23.744], [9.372, 4.321, 20.175], [2.197, 8.141, 23.746], [3.764, 2.483, 17.963], [2.492, 6.984, 19.718], [6.708, 3.386, 17.614], [7.451, 8.459, 21.935], [0.404, 0.137, 17.762], [5.692, 5.696, 23.698], [0.178, 5.876, 18.666], [3.935, 0.479, 21.732], [2.564, 4.266, 20.055], [5.698, 9.57, 22.217], [5.689, 2.889, 23.744], [2.03, 1.693, 19.752], [3.948, 8.455, 21.927], [1.466, 1.101, 11.951], [3.942, 1.739, 23.314], [5.188, 7.086, 16.4], [3.944, 3.203, 21.919], [9.824, 1.452, 16.03], [7.446, 6.988, 23.322], [0.45, 8.459, 21.925], [0.451, 5.736, 21.733], [7.439, 3.209, 21.925], [0.578, 7.667, 19.788], [0.45, 6.992, 23.316], [2.198, 9.577, 22.218], [3.951, 5.732, 21.736], [7.158, 6.627, 19.668], [8.189, 5.276, 18.601], [9.435, 9.699, 20.102], [7.442, 1.742, 23.316], [9.202, 8.139, 23.747], [8.747, 1.736, 19.906], [7.384, 8.623, 18.857], [3.879, 10.418, 18.225], [8.918, 4.66, 14.246], [0.273, 1.544, 17.048], [3.356, 2.21, 14.758], [5.53, 1.066, 15.723], [5.58, 3.844, 15.617], [3.043, 4.864, 14.332], [10.444, 5.278, 15.913], [9.444, 5.516, 19.342], [1.987, 9.4, 20.098], [5.826, 4.13, 16.937], [2.138, 9.934, 16.312], [1.189, 9.613, 17.198], [6.112, 1.808, 19.693], [2.529, 5.077, 17.592], [4.166, 1.267, 19.661], [9.562, 5.642, 14.9], [6.994, 8.333, 17.584], [7.624, 2.129, 15.012], [0.884, 8.316, 17.706], [9.722, 2.815, 14.498]]}, "structure_after_r2SCAN": {"cell_angstrom": [10.5, 10.5, 29.0], "elements": "Si Si O O O Si O Si Si O O Si O O Si O O O O O O Si O O Si Si Si Si O O O Si O O O O Si O Si O O O O O Si O O O Si O O Si O Si O O Si O O O Si O Si O O O O O Si O Si O O O O Hf O Hf O Hf O O Hf O Hf Hf O O Hf O O O Hf O Hf O Hf O O O Hf O Hf O Hf Hf O Hf O O O O O O O O O O O O Hf O O O O Hf Hf O O Hf O O O Hf Hf Hf O Hf O O Hf O O O O O B O O O O O B O B O B O O Zr B B O O Zr", "tags": "011011000100011110110110101111011001110111111100100100111010000011000100212111112222122221121212211111221112212111212121221212121222212221112211111111111111111111111", "positions_angstrom": [[5.265, 9.789, 6.308], [7.553, 5.777, 9.405], [9.624, 7.16, 14.67], [4.364, 3.748, 6.713], [8.577, 5.035, 10.448], [2.922, 3.497, 13.916], [2.082, 4.79, 7.364], [4.171, 7.804, 8.322], [0.012, 1.104, 7.035], [2.887, 9.36, 11.899], [4.382, 6.175, 8.041], [0.307, 8.926, 6.044], [2.952, 1.602, 7.518], [4.957, 6.967, 14.605], [9.223, 9.284, 11.057], [9.709, 1.569, 13.127], [5.96, 2.514, 13.378], [5.263, 8.869, 7.686], [10.224, 2.887, 10.981], [9.819, 0.254, 10.851], [6.665, 4.502, 8.834], [3.81, 8.084, 11.533], [1.821, 2.928, 9.245], [0.81, 10.486, 6.147], [3.449, 6.556, 14.109], [8.231, 9.89, 6.281], [8.857, 8.203, 13.704], [6.823, 7.945, 11.606], [3.643, 3.462, 12.44], [9.801, 8.688, 12.463], [0.596, 0.721, 8.533], [6.288, 2.551, 14.921], [1.985, 2.234, 16.77], [3.448, 6.298, 5.672], [4.139, 8.991, 5.382], [7.595, 9.306, 11.154], [2.894, 0.405, 11.455], [8.126, 2.632, 9.479], [2.056, 1.378, 8.851], [3.262, 6.898, 12.519], [9.511, 8.28, 9.823], [2.444, 7.278, 15.168], [6.788, 6.865, 10.365], [5.485, 5.396, 17.45], [9.343, 3.705, 9.916], [4.304, 1.051, 11.919], [1.498, 8.148, 5.253], [10.365, 4.466, 8.84], [10.459, 1.457, 11.722], [6.758, 9.815, 5.622], [2.825, 8.132, 7.463], [6.52, 3.051, 9.498], [8.307, 6.558, 8.133], [2.994, 7.885, 5.856], [3.863, 7.894, 9.915], [2.886, 0.451, 9.84], [4.931, 2.53, 12.142], [8.932, 0.849, 6.672], [8.455, 9.473, 14.642], [9.318, 9.075, 5.354], [3.603, 5.219, 6.933], [0.397, 2.699, 6.925], [4.455, 2.186, 7.32], [5.073, 0.924, 6.483], [5.905, 3.07, 10.984], [7.575, 7.47, 12.978], [5.297, 2.321, 8.719], [10.45, 8.149, 7.462], [1.056, 3.74, 8.033], [5.328, 8.361, 11.981], [9.045, 8.014, 8.292], [8.076, 9.159, 7.714], [2.634, 5.947, 23.755], [7.31, 7.126, 17.447], [9.63, 5.947, 23.752], [7.788, 0.367, 15.889], [6.621, 9.164, 16.687], [4.322, 5.778, 19.324], [9.585, 7.094, 20.155], [7.855, 0.315, 19.628], [9.623, 3.137, 23.811], [2.629, 0.696, 23.761], [0.881, 1.988, 23.389], [0.885, 0.735, 21.806], [0.532, 1.145, 19.777], [9.636, 9.826, 22.292], [9.635, 0.698, 23.763], [0.88, 3.461, 22.003], [4.382, 7.236, 23.387], [1.327, 3.304, 13.956], [5.609, 7.377, 19.791], [6.131, 8.386, 23.814], [7.96, 3.587, 19.42], [6.127, 0.696, 23.748], [1.675, 6.641, 16.869], [7.89, 0.729, 21.805], [2.633, 4.574, 22.284], [10.887, 2.689, 18.298], [6.348, 4.871, 20.088], [8.158, 0.645, 17.745], [3.736, 1.254, 16.485], [5.878, 10.068, 20.186], [9.627, 4.572, 22.286], [7.868, 5.983, 21.805], [2.286, 3.499, 18.455], [4.226, 8.87, 19.415], [4.14, 7.804, 17.656], [6.125, 4.576, 22.288], [2.634, 3.139, 23.812], [9.785, 4.546, 20.253], [2.632, 8.389, 23.813], [4.17, 2.689, 18.021], [2.908, 7.223, 19.814], [7.116, 3.607, 17.636], [7.886, 8.707, 22.002], [0.776, 0.369, 17.842], [6.127, 5.944, 23.766], [0.623, 6.091, 18.78], [4.37, 0.727, 21.8], [3.026, 4.491, 20.12], [6.132, 9.818, 22.284], [6.124, 3.137, 23.812], [2.444, 1.943, 19.837], [4.383, 8.703, 21.994], [1.554, 1.168, 11.939], [4.377, 1.987, 23.381], [5.516, 7.225, 16.431], [4.379, 3.451, 21.987], [10.204, 1.708, 16.119], [7.881, 7.236, 23.389], [0.885, 8.707, 21.992], [0.886, 5.984, 21.8], [7.874, 3.457, 21.993], [0.984, 7.898, 19.885], [0.885, 7.24, 23.383], [2.633, 9.825, 22.286], [4.386, 5.98, 21.803], [7.582, 6.814, 19.72], [8.653, 5.498, 18.636], [9.865, 9.921, 20.168], [7.877, 1.99, 23.383], [9.637, 8.386, 23.815], [9.157, 1.929, 19.922], [7.804, 8.814, 18.872], [4.288, 10.626, 18.306], [9.229, 4.793, 14.428], [0.654, 1.789, 17.127], [3.659, 2.355, 14.816], [5.806, 1.181, 15.76], [5.884, 3.939, 15.651], [3.247, 4.991, 14.44], [10.761, 5.62, 16.025], [9.875, 5.735, 19.414], [2.406, 9.65, 20.17], [6.178, 4.275, 16.955], [2.505, 10.117, 16.407], [1.547, 9.829, 17.292], [6.532, 2.05, 19.756], [2.912, 5.294, 17.652], [4.59, 1.511, 19.714], [9.845, 5.842, 15.008], [7.333, 8.471, 17.642], [7.885, 2.228, 15.037], [1.245, 8.544, 17.806], [9.973, 2.918, 14.523]]}, "run_times": ["melt and quench of 2 cells with the learned potential PET-MAD, 64 runs (165 atoms): 2,003 to 8,393 s each on 4 vCPUs (AMD EPYC, Intel Xeon).", "r²SCAN relaxation, 128 runs (165 atoms): 113 to 844 s each on 16 vCPUs (AMD EPYC, Intel Xeon).", "HSE06 single point, 4 runs (165 atoms): 447 to 680 s each on 16 vCPUs (AMD EPYC, Intel Xeon)."]}